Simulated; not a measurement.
{"formula": "Sm2O3", "space_group": "C2/m", "property": "relaxed structure and ground state", "method": {"name": "optB88-vdW", "program": "VASP 6.6.1", "in_general": "The crystal is relaxed with density functional theory in VASP, a plane-wave PAW code, using optB88-vdW, a nonlocal van der Waals functional, with spin. DFT starts from a learned potential's guess (PET-MAD or PET-OMat) where that lies near the starting structure, and from the starting structure too where the guess goes far. A few collinear magnetic orders are tried wherever a moment survives, and the relaxation keeps the starting symmetry unless such an order lowers it. All this is at 0 K, for perfectly ordered crystals, without zero-point energy, spin–orbit coupling or a Hubbard U. VASP gives the energies, forces and stresses, and our own optimiser moves the atoms and the cell, with the stress corrected for the finite cutoff.", "caveats": ["Holding 4f in the core can leave false steps in formation energy against La and Lu, which keep it in the valence. We haven't measured them in optB88-vdW. A frozen 4f shell overstates the lanthanides' contraction. In our r²SCAN tests against measured cells, insulators' volumes were typically 2% too large with Pr or Nd and 1 to 2% too small with Dy to Tm, against 0.5% too large with Y, La or Lu.", "Our PAW files hold the 4f electrons of Sm in the core, as those of a trivalent ion, so its 4f moments and levels are left out unless a method treats that shell by name."]}, "notes": ["Sm is calculated as trivalent, with its 4f electrons held in the core, so their moment and levels are left out.", "Holding 4f in the core can leave false steps in formation energy against La and Lu, which keep it in the valence. We haven't measured them in optB88-vdW. A frozen 4f shell overstates the lanthanides' contraction. In our r²SCAN tests against measured cells, insulators' volumes were typically 2% too large with Pr or Nd and 1 to 2% too small with Dy to Tm, against 0.5% too large with Y, La or Lu."], "structure": {"cell": {"a": 14.289, "b": 3.623, "c": 8.889, "beta": 99.95}, "sites": [["Sm", "4i", 0.135, 0, 0.488], ["Sm", "4i", 0.1902, 0, 0.1375], ["Sm", "4i", 0.4664, 0, 0.1879], ["O", "2a", 0, 0, 0], ["O", "4i", 0.0272, 0, 0.6557], ["O", "4i", 0.2958, 0, 0.3743], ["O", "4i", 0.3248, 0, 0.0283], ["O", "4i", 0.3712, 0, 0.7155]], "relaxed_in": "optB88-vdW", "starting_structure": "a measured one from the Crystallography Open Database", "before_relaxation": {"space_group": "C2/m", "cell": {"a": 14.197, "b": 3.627, "c": 8.856, "beta": 99.99}, "sites": [["Sm", "4i", 0.1346, 0, 0.49], ["Sm", "4i", 0.19, 0, 0.1378], ["Sm", "4i", 0.4663, 0, 0.1879], ["O", "2a", 0, 0, 0], ["O", "4i", 0.0259, 0, 0.6562], ["O", "4i", 0.2984, 0, 0.3738], ["O", "4i", 0.325, 0, 0.0265], ["O", "4i", 0.3711, 0, 0.7136]]}}, "values": {"volume_Å3_per_atom": 15.11, "density_g_per_cm3": 7.67, "formation_energy_eV_per_atom": -3.691, "band_gap_eV": 3.81, "least_direct_gap_eV": 3.93, "magnetic_order_without_4f_moments": "none"}, "measured": ["Measured at an unlisted temperature: a = 14.197 Å, b = 3.627 Å, c = 8.856 Å and β = 99.99° (Schleid and Meyer, Journal of the Less-Common Metals 149, 73, 1989; COD 1530724). The relaxed volume is 0.9% larger. In the measured cell, the relaxed fractional coordinates put every atom within 0.04 Å of its measured place."], "notes_on_the_results": {"notes": ["Relaxed Sm₂O₃: space group C2/m, 15 atoms in the primitive cell, 15.11 Å³ per atom, 7.67 g/cm³", "Neighbours: Sm1 has 7 O at 2.31 to 2.67 Å. Sm2 has 7 O (6 at 2.30 to 2.48 and 1 at 2.78 Å). Sm3 has 6 O at 2.26 to 2.56 Å [SmO₆ octahedron, uneven bonds, angles 81 to 109°; 1 more O at 3.18 Å]. O1 has 6 Sm (4 at 2.56 and 2 at 2.78 Å). O2 has 4 Sm (2 at 2.28, 1 at 2.32 and 1 at 2.45 Å). O3 has 4 Sm (2 at 2.31, 1 at 2.37 and 1 at 2.67 Å). O4 has 4 Sm (1 at 2.26, 1 at 2.30 and 2 at 2.32 Å). O5 has 5 Sm (1 at 2.33, 2 at 2.48 and 2 at 2.55 Å). The shortest Sm–Sm distance is 3.34 Å.", "Formation energy: −3.691 eV per atom, from rhombohedral Sm (space group R-3m) and O₂ molecules.", "Magnetism: no moments survive from a start with parallel spins. Sm's 4f moment is left out, since its 4f electrons are held in the core.", "Band gap (optB88-vdW): 3.81 eV, indirect, from Γ to the zone-boundary point k = (1, 0, 0). The least direct gap is 3.93 eV, at a point near k = (0.88, 0, −0.06). Here k is in the reciprocal axes of the conventional cell."]}, "run_times": {"this_calculation": ["VASP, optB88-vdW single point, 2 runs (15 atoms): 28 s (25 k-points, spin-polarised, light settings) and 95 s (108 k-points) on 32 vCPUs (AMD EPYC).", "The learned potential PET-OMat, finite-difference Hessian to precondition DFT's relaxation (15 atoms): 9 s on 4 vCPUs (Intel Xeon).", "VASP, optB88-vdW relaxation (15 atoms, 25 k-points, 3 steps): 96 s on 32 vCPUs (AMD EPYC).", "VASP, optB88-vdW single point with band energies (15 atoms, 60 k-points, bands at 118 k-points): 2.7 min on 32 vCPUs (AMD EPYC).", "Together these used 3.4 vCPU-hours."]}}